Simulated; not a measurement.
{"material": "amorphous In₂O₃", "defect": "interstitial O", "method": "These results are calculated by density functional theory, in the hybrid HSE06 unless a key names another functional. The film is modelled by 6 periodic cells, with no surface, which were chosen from 8 for a low energy and a wide gap. First the learned potential PET-MAD-S 1.6 quenched them from the melt at about 60 K/ps, with springs to keep hot anions from pairing. r²SCAN then aged each by keeping whichever of over 100 local disturbances lowered it, and r²SCAN+rVV10 relaxed it to zero stress. Plain r²SCAN then relaxed its atoms once more. Each site is a random hollow of a cell. The film only relaxes about the defect, and isn't melted or annealed with it. The search can move the defect by a bond or more, and to another place at each charge. Our plane-wave PAW DFT code relaxed each charge at fixed volume and spin, first in r²SCAN (500 eV) from distorted starts and from the neighbouring charges' structures, and then in HSE06 (450 eV) from the best of those, at the k-point (¼, ¼, ¼), with Γ too for the band edges. Spin–orbit coupling and zero-point motion are left out. Charged cells have Kumagai and Oba's correction, and vertical levels that of Gake et al., both in our own code, with the film's dielectric constants from perturbation theory in r²SCAN, at Γ in one to three of its cells.", "known_error": "In our tests, mostly on vacancies, H and main-group guests in oxides and nitrides, a site's thermodynamic level in HSE06 moved by 0.05 eV in VASP at the same structures (root mean square), by 0.2 in a cell four times as large, and by 0.2 with 60% more starts, which moved a mean of six sites by 0.1. Most hardly moved, and a few by 1 eV or more. Those starts moved HSE06's vertical levels by 0.4 eV, and formation energies in both HSE06 and r²SCAN by 0.2, apart from two sites in Si₃N₄. Where we compared them, HSE06's gaps of such cells lay from about 1.5 eV under measured ones (SiO₂ and AlN) to about 1 over (Nb₂O₅), so whether a level near an edge is in a real film's gap isn't settled.", "check_against_measurements": "In HSE06, eleven vertical levels in amorphous oxides were 0.9 eV from measured absorption, photoemission and detrapping energies (root mean square), which misses our bar of 0.6, though an absorption also has the attraction that these leave out. The error in a change was 1.2 eV, against 2.1 for predicting none. HSE06's thermodynamic levels in two silicate glasses failed against redox potentials in melts: under 80% of pairs were in order, and changes were worse than predicting none. A melt compensates each charge and these cells don't, and the errors follow the defect's charge, by about 1 eV for each unit.", "definitions": "A level is the Fermi level at which two relaxed charges are equal in energy, whatever barrier lies between them. A vertical level keeps the atoms of its first charge, and has no attraction between electron and hole. Each method's edges are its own highest filled and lowest empty levels of the same cell with nothing added. They can be tail states, and they and the film's own traps can lie on the miscoordinated atoms that a fast quench leaves. U is the level at which a charge gains an electron less that at which it loses one. It is given only at sites where every carrier is on or beside the defect, so its mean needn't be the difference of the mean levels. A carrier counts as spread if under about half of it lies in a sphere of 15 atoms' volume. So small a cell can't hold a shallow, hydrogen-like state. A state with no unpaired electron is spin-restricted. Each method has its own state of each charge, which is the lowest that it found, except that one with a spread carrier has to be 0.7 eV lower to count, and one with a carrier trapped elsewhere 0.5 eV. Charges that weren't tried can be lower, as the film itself can trap further carriers. A bond is any contact within 0.45 Å of the covalent radii's sum that no third atom bridges at over 80°. Formation energies have the Fermi level at the method's own valence edge, and exchange atoms with O₂ molecules. They leave out what the glass itself gained, where undoing the defect shows a gain. An atom's spin or share is that in its Voronoi cell.", "charges_tried": ["+1", "0", "−1", "−2"], "site": "4 of 6", "place_angstrom": [6.66, 4.67, 2.57], "the_host_cells_atoms_by_number_of_bonds_in_r2scan": {"In": {"5": 16, "6": 25, "7": 1}, "O": {"3": 15, "4": 48}}, "structure_before_relaxing_made_from_the_r2scan_host": {"lattice_angstrom": [[11.065, -0.025, -0.082], [-0.024, 11.405, -0.085], [-0.082, -0.088, 11.053]], "positions_angstrom": {"In1": [8.84, 1.53, 5.08], "In2": [5.05, 3.74, 8.71], "In3": [10.46, 8.5, 9.75], "In4": [7.04, 4.01, 0.15], "In5": [0.55, 2.25, 2.66], "In6": [8.77, 4.31, 2.78], "In7": [9.03, 1.55, -0.04], "In8": [5.13, 9.48, 7.34], "In9": [0.95, 8.67, 1.76], "In10": [2.78, 7.56, 5.02], "In11": [10.3, 5.1, -0.12], "In12": [3.5, 0.3, 2.47], "In13": [4.04, 6.33, 2.35], "In14": [6.45, 11.08, 4.79], "In15": [0.79, 10.84, 4.86], "In16": [10.57, 0.5, 8.07], "In17": [8.68, 9.42, 6.64], "In18": [0.68, 5.56, 2.95], "In19": [6.05, 3.69, 5.42], "In20": [9.14, 5.66, 5.47], "In21": [1.12, 0.3, 11.08], "In22": [3.44, 1.23, 5.98], "In23": [7.94, 6.73, 8.48], "In24": [7.13, 9.77, 10.16], "In25": [9.36, 10.49, 2.14], "In26": [3.61, 3.4, 1.03], "In27": [8.83, 3.24, 8.22], "In28": [1.51, 9.59, 7.67], "In29": [0.26, 3.2, 5.63], "In30": [6.09, 9.17, 1.9], "In31": [4.16, 6.69, 7.74], "In32": [2.34, 1.89, 8.66], "In33": [6.37, 7.32, 4.93], "In34": [6.74, 1.19, 2.37], "In35": [3.03, 4.42, 5.59], "In36": [4.85, 0.81, 10.42], "In37": [8.91, 7.4, 1.44], "In38": [6.61, 1.07, 7.85], "In39": [2.28, 6.29, -0.33], "In40": [5.52, 6.6, 10.56], "In41": [0.46, 5.95, 7.73], "In42": [3.27, 9.35, 10.58], "O43": [2.46, 5.11, 1.43], "O44": [6.79, 9.26, 5.71], "O45": [5.92, 10.83, 8.83], "O46": [1.77, 0.32, 7.19], "O47": [2.2, 1.81, 1.49], "O48": [1.46, 8.16, 10.7], "O49": [3.85, 5.66, 9.51], "O50": [8.24, 0.14, 3.56], "O51": [5.25, 4.88, 1.05], "O52": [11.07, 9.81, 3.15], "O53": [3.38, 8.84, 8.47], "O54": [11.06, 6.64, 1.18], "O55": [1.44, 3.82, 3.94], "O56": [8.21, 5.45, 1.16], "O57": [10.47, 10.43, 6.42], "O58": [7.01, 3.02, 7.22], "O59": [8.24, 7.32, 6.39], "O60": [6.63, 5.13, 9.47], "O61": [3.58, 2.87, 10.08], "O62": [9.71, 6.15, 3.46], "O63": [7.8, 11.31, 0.62], "O64": [2.48, 11.9, 4.15], "O65": [3.86, 5.81, 4.33], "O66": [0.76, 5.15, 9.63], "O67": [1.99, 7.34, 3.07], "O68": [10.56, 0.79, 1.21], "O69": [7.02, 8.07, 0.27], "O70": [0.31, 10.41, 9.38], "O71": [11.19, 5.28, 5.73], "O72": [10.65, 3.9, 1.74], "O73": [10.04, 2.18, 6.87], "O74": [2.97, 0.06, 9.98], "O75": [0.15, 7.96, 7.95], "O76": [4.93, 11.21, 6.18], "O77": [8.68, 1.02, 8.98], "O78": [7.92, 2.69, 1.58], "O79": [5.33, 7.76, 3.17], "O80": [5.12, 10.16, 11.28], "O81": [4.01, 7.57, 0.57], "O82": [4.88, 1.68, 1.44], "O83": [0.49, 1.75, 9.63], "O84": [9.27, 5.19, 7.66], "O85": [5.41, 10.93, 2.96], "O86": [4.22, 2.85, 4.88], "O87": [8.98, 3.46, 10.27], "O88": [7.91, 0.17, 6.43], "O89": [4.85, 4.81, 6.9], "O90": [4.44, 1.85, 7.85], "O91": [9.27, 6.75, 10.09], "O92": [8.03, 8.84, 2.69], "O93": [10.06, 9.13, 0.68], "O94": [2.37, 6.24, 6.73], "O95": [9.25, 3.55, 4.64], "O96": [10.9, 1.33, 4.36], "O97": [4.63, 7.86, 6.05], "O98": [5.95, 7.7, 8.6], "O99": [6.3, 2.27, 9.95], "O100": [6.77, 1.96, 4.41], "O101": [7.1, 5.35, 4.65], "O102": [8.53, 9.07, 8.74], "O103": [2.01, 3.03, 6.82], "O104": [2.29, 10.34, 1.26], "O105": [1.96, 9.29, 5.66], "O106": [6.66, 4.67, 2.57]}}, "gap_in_hse06_ev": 2.11, "gap_in_r2scan_ev": 1.12, "levels": [{"charges": "+1/0", "above_valence_edge_in_hse06_ev": 0.84, "below_conduction_edge_in_hse06_ev": 1.27, "above_valence_edge_in_r2scan_ev": 0.09}, {"charges": "0/−1", "above_valence_edge_in_hse06_ev": 2.16, "below_conduction_edge_in_hse06_ev": -0.04, "above_valence_edge_in_r2scan_ev": 1.18, "notes_on_hse06": ["Here it lies above the conduction edge, so charge −1 is at best metastable."]}, {"charges": "−1/−2", "above_valence_edge_in_hse06_ev": 1.56, "below_conduction_edge_in_hse06_ev": 0.55, "above_valence_edge_in_r2scan_ev": 0.97}, {"charges": "0/−2", "above_valence_edge_in_hse06_ev": 1.86, "below_conduction_edge_in_hse06_ev": 0.25, "above_valence_edge_in_r2scan_ev": 1.07}], "vertical_levels": [{"from_charge": "+1", "to_charge": "0", "above_valence_edge_in_hse06_ev": 2.32, "below_conduction_edge_in_hse06_ev": -0.21, "notes_on_hse06": ["Here it lies within the conduction band."]}, {"from_charge": "0", "to_charge": "+1", "above_valence_edge_in_hse06_ev": -0.37, "below_conduction_edge_in_hse06_ev": 2.49, "notes_on_hse06": ["Here it lies within the valence band."]}, {"from_charge": "−1", "to_charge": "−2", "above_valence_edge_in_hse06_ev": 3.16, "below_conduction_edge_in_hse06_ev": -1.05, "notes_on_hse06": ["Here it lies within the conduction band."]}, {"from_charge": "−2", "to_charge": "−1", "above_valence_edge_in_hse06_ev": 0.07, "below_conduction_edge_in_hse06_ev": 2.05}], "u_by_charge_in_hse06_ev": {"0": 1.31, "−1": -0.59}, "gained_by_the_glass_itself_in_hse06_ev": 0.5, "gained_by_the_glass_itself_in_r2scan_ev": 0.7, "states_in_hse06": [{"charge": "+1", "unpaired_electrons": 1, "carriers": "on or beside the defect", "lowest_of_the_charges_tried_at_fermi_levels": "below 0.84 eV", "formation_energy_in_hse06_ev": -0.26, "formation_energy_in_r2scan_ev": 0.43, "correction_included_in_hse06_ev": 0.19, "bonds_of_the_added_O": "O at 1.30, In at 2.31, In at 2.37 Å", "O_atoms_that_moved_over_1.2_angstrom_and_may_have_moved_the_defect": 6, "new_bonds_between_anions": ["O65–O106 at 1.30 Å"], "atoms_with_most_spin": [{"atom": "O106", "spin": 0.5}, {"atom": "O65", "spin": 0.45, "from_the_added_atom_angstrom": 1.3, "bonds": "O at 1.30, In at 2.22, In at 2.29 Å"}], "unpaired_electrons_tried_in_either_method": [1, 3], "starts": {"HSE06": 1, "r²SCAN": 32}, "largest_force_ev_per_angstrom": 0.031, "relaxed_positions_of_atoms_that_moved_over_0.15_angstrom": {"In1": [8.81, 1.68, 5.17], "In2": [4.88, 3.69, 8.74], "In3": [10.6, 8.5, 9.81], "In4": [6.98, 4.1, 0.03], "In6": [8.53, 4.2, 2.8], "In7": [8.82, 1.56, -0.01], "In8": [5.32, 9.27, 7.47], "In9": [0.74, 8.66, 1.85], "In10": [1.56, 7.46, 5.05], "In11": [10.13, 5.21, 0.01], "In12": [3.5, 0.24, 2.32], "In13": [3.94, 6.63, 2.17], "In14": [6.89, 10.51, 4.65], "In16": [10.39, 0.18, 8.26], "In17": [9.04, 9.26, 6.65], "In18": [0.78, 5.46, 2.84], "In19": [6.18, 3.74, 5.71], "In20": [9.26, 5.71, 5.37], "In21": [1.09, 0.45, 11.1], "In22": [3.83, 0.85, 5.9], "In23": [7.78, 6.48, 8.12], "In24": [7.48, 9.6, 10.1], "In25": [9.28, 10.65, 2.11], "In26": [3.56, 3.44, 0.89], "In27": [9.13, 3.01, 8.21], "In28": [1.74, 9.66, 7.65], "In29": [0.27, 3.15, 5.8], "In30": [5.99, 9.39, 1.87], "In31": [3.75, 6.58, 7.41], "In32": [2.35, 1.75, 8.56], "In33": [6.43, 7.14, 4.78], "In34": [6.51, 1.54, 2.68], "In35": [3.09, 4.03, 5.5], "In36": [5.0, 0.7, 10.49], "In37": [8.6, 7.45, 1.84], "In38": [6.69, 0.85, 7.75], "In39": [2.33, 6.27, -0.48], "In40": [5.54, 6.73, 10.39], "In41": [-0.02, 6.07, 8.12], "In42": [3.03, 9.43, 10.61], "O44": [7.25, 8.79, 5.76], "O45": [6.04, 10.75, 9.02], "O46": [2.19, 0.23, 7.08], "O48": [1.35, 8.03, 10.97], "O49": [3.85, 5.85, 9.29], "O50": [8.17, 0.47, 3.56], "O51": [5.17, 5.02, 0.8], "O52": [10.91, 9.83, 3.25], "O53": [3.52, 8.86, 8.54], "O54": [10.65, 6.71, 1.54], "O57": [10.8, 10.3, 6.54], "O58": [7.46, 2.65, 6.93], "O59": [9.38, 7.2, 6.87], "O60": [6.55, 5.16, 9.3], "O61": [3.29, 3.09, 9.92], "O62": [8.1, 6.25, 3.63], "O64": [2.64, 11.79, 4.1], "O65": [4.15, 5.19, 3.85], "O66": [0.66, 5.12, 9.88], "O69": [6.98, 8.14, 0.42], "O70": [0.62, 10.33, 9.46], "O71": [10.99, 6.37, 4.44], "O72": [10.55, 3.95, 1.86], "O73": [10.16, 1.81, 6.86], "O74": [3.03, 0.2, 10.05], "O75": [0.87, 7.84, 8.26], "O76": [5.4, 10.94, 6.19], "O78": [7.76, 2.69, 1.44], "O80": [4.64, 10.37, 11.69], "O81": [4.0, 7.68, 0.36], "O83": [0.43, 1.63, 9.48], "O84": [10.14, 4.52, 7.08], "O85": [5.49, 11.11, 3.17], "O86": [4.53, 2.58, 4.97], "O88": [8.11, -0.06, 6.31], "O89": [4.65, 4.65, 6.89], "O90": [4.66, 1.74, 7.79], "O91": [9.44, 6.6, 9.52], "O92": [7.85, 9.2, 2.89], "O93": [9.81, 9.08, 0.69], "O94": [2.19, 5.91, 6.25], "O95": [9.6, 3.72, 4.59], "O97": [4.86, 7.69, 6.15], "O98": [6.46, 7.97, 8.78], "O99": [6.16, 2.36, 9.96], "O100": [7.19, 2.97, 4.04], "O101": [7.24, 5.62, 6.19], "O102": [9.05, 9.58, 8.75], "O104": [2.0, 10.4, 1.25], "O106": [5.44, 5.13, 4.02]}}, {"charge": "0", "unpaired_electrons": 0, "carriers": "on or beside the defect", "lowest_of_the_charges_tried_at_fermi_levels": "above 0.84 eV and below 1.86 eV", "formation_energy_in_hse06_ev": 0.58, "formation_energy_in_r2scan_ev": 0.52, "bonds_of_the_added_O": "O at 1.44, In at 2.15, In at 2.20 Å", "O_atoms_that_moved_over_1.2_angstrom_and_may_have_moved_the_defect": 6, "new_bonds_between_anions": ["O65–O106 at 1.44 Å"], "unpaired_electrons_tried_in_either_method": [0, 2], "starts": {"HSE06": 2, "r²SCAN": 37}, "largest_force_ev_per_angstrom": 0.023, "relaxed_positions_of_atoms_that_moved_over_0.15_angstrom": {"In1": [8.81, 1.67, 5.15], "In2": [4.92, 3.66, 8.73], "In6": [8.54, 4.21, 2.8], "In7": [8.8, 1.57, -0.02], "In8": [5.31, 9.25, 7.49], "In9": [0.75, 8.65, 1.87], "In10": [1.61, 7.42, 5.06], "In11": [10.14, 5.22, -0.03], "In12": [3.5, 0.24, 2.33], "In13": [4.0, 6.53, 2.27], "In14": [6.88, 10.46, 4.64], "In16": [10.39, 0.19, 8.25], "In17": [9.03, 9.25, 6.65], "In18": [0.78, 5.45, 2.84], "In19": [6.18, 3.8, 5.64], "In20": [9.28, 5.73, 5.38], "In21": [1.08, 0.45, 11.09], "In22": [3.83, 0.83, 5.91], "In23": [7.83, 6.48, 8.15], "In24": [7.47, 9.59, 10.1], "In25": [9.28, 10.65, 2.09], "In27": [9.09, 3.03, 8.18], "In28": [1.74, 9.67, 7.67], "In29": [0.27, 3.15, 5.8], "In30": [5.97, 9.37, 1.87], "In31": [3.74, 6.51, 7.42], "In32": [2.37, 1.76, 8.55], "In33": [6.34, 7.06, 4.81], "In34": [6.5, 1.53, 2.7], "In35": [3.13, 3.99, 5.42], "In36": [5.0, 0.69, 10.47], "In37": [8.61, 7.44, 1.85], "In38": [6.69, 0.83, 7.72], "In40": [5.53, 6.72, 10.41], "In41": [0.15, 6.05, 8.03], "In42": [3.04, 9.41, 10.64], "O44": [7.24, 8.74, 5.75], "O45": [6.04, 10.75, 9.01], "O46": [2.18, 0.22, 7.09], "O48": [1.36, 8.04, 10.98], "O49": [3.85, 5.86, 9.33], "O50": [8.16, 0.44, 3.55], "O51": [5.17, 4.99, 0.83], "O52": [10.9, 9.83, 3.24], "O53": [3.52, 8.89, 8.59], "O54": [10.65, 6.71, 1.53], "O57": [10.78, 10.32, 6.53], "O58": [7.4, 2.66, 6.94], "O59": [9.44, 7.21, 6.87], "O60": [6.55, 5.15, 9.32], "O61": [3.32, 3.08, 9.92], "O62": [8.12, 6.23, 3.64], "O63": [7.73, 11.2, 0.53], "O64": [2.64, 11.77, 4.11], "O65": [4.02, 5.38, 4.06], "O66": [0.7, 5.15, 9.86], "O68": [10.44, 0.89, 1.17], "O69": [6.98, 8.13, 0.42], "O70": [0.58, 10.35, 9.48], "O71": [11.01, 6.36, 4.45], "O72": [10.54, 3.95, 1.84], "O73": [10.13, 1.82, 6.85], "O74": [3.02, 0.2, 10.05], "O75": [0.83, 7.9, 8.3], "O76": [5.39, 10.9, 6.19], "O78": [7.76, 2.69, 1.44], "O80": [4.66, 10.37, 11.67], "O83": [0.45, 1.65, 9.47], "O84": [10.16, 4.52, 7.09], "O85": [5.48, 11.11, 3.17], "O86": [4.57, 2.53, 4.95], "O88": [8.1, -0.08, 6.29], "O89": [4.62, 4.61, 6.9], "O90": [4.64, 1.7, 7.82], "O91": [9.46, 6.6, 9.53], "O92": [7.85, 9.2, 2.87], "O93": [9.81, 9.07, 0.69], "O94": [2.0, 5.92, 6.47], "O95": [9.61, 3.73, 4.59], "O97": [4.79, 7.69, 6.2], "O98": [6.46, 7.96, 8.79], "O99": [6.17, 2.35, 9.98], "O100": [7.24, 2.93, 4.06], "O101": [7.3, 5.61, 6.26], "O102": [9.03, 9.58, 8.74], "O104": [2.01, 10.41, 1.26], "O106": [5.45, 5.22, 4.13]}}, {"charge": "−1", "unpaired_electrons": 1, "carriers": "on or beside the defect", "formation_energy_in_hse06_ev": 2.74, "formation_energy_in_r2scan_ev": 1.69, "correction_included_in_hse06_ev": -0.03, "bonds_of_the_added_O": "In at 2.17, In at 2.24, In at 2.44 Å", "O_atoms_that_moved_over_1.2_angstrom_and_may_have_moved_the_defect": 6, "atoms_with_most_spin": [{"atom": "O106", "spin": 0.73}, {"atom": "O65", "spin": 0.25, "from_the_added_atom_angstrom": 2.2, "bonds": "In at 2.05, In at 2.15, In at 2.19 Å"}], "unpaired_electrons_tried_in_either_method": [1], "starts": {"HSE06": 1, "r²SCAN": 34}, "largest_force_ev_per_angstrom": 0.035, "relaxed_positions_of_atoms_that_moved_over_0.15_angstrom": {"In2": [4.99, 3.6, 8.71], "In6": [8.56, 4.2, 2.81], "In7": [8.78, 1.55, -0.05], "In8": [5.27, 9.23, 7.54], "In9": [0.72, 8.67, 1.87], "In10": [1.85, 7.26, 5.04], "In11": [10.14, 5.22, -0.01], "In12": [3.49, 0.23, 2.33], "In13": [4.0, 6.44, 2.49], "In14": [6.87, 10.42, 4.64], "In16": [10.42, 0.22, 8.24], "In17": [9.04, 9.22, 6.66], "In18": [0.81, 5.45, 2.85], "In19": [6.2, 3.82, 5.59], "In20": [9.33, 5.73, 5.39], "In21": [1.09, 0.47, 11.06], "In22": [3.83, 0.8, 5.89], "In23": [7.82, 6.47, 8.17], "In24": [7.45, 9.55, 10.11], "In25": [9.24, 10.65, 2.07], "In26": [3.58, 3.4, 0.86], "In27": [9.08, 3.05, 8.17], "In28": [1.71, 9.62, 7.65], "In29": [0.3, 3.16, 5.8], "In30": [5.92, 9.31, 1.89], "In31": [3.75, 6.39, 7.44], "In32": [2.41, 1.74, 8.52], "In33": [6.32, 7.01, 4.85], "In34": [6.48, 1.53, 2.71], "In35": [3.18, 3.94, 5.27], "In36": [5.01, 0.65, 10.48], "In37": [8.6, 7.43, 1.87], "In38": [6.7, 0.8, 7.7], "In41": [0.19, 6.07, 8.08], "In42": [3.04, 9.39, 10.67], "O44": [7.26, 8.71, 5.74], "O45": [6.04, 10.73, 9.01], "O46": [2.2, 0.17, 7.09], "O48": [1.35, 8.06, 10.97], "O49": [3.86, 5.86, 9.39], "O50": [8.13, 0.43, 3.54], "O51": [5.2, 4.92, 0.82], "O52": [10.86, 9.86, 3.21], "O53": [3.48, 8.9, 8.63], "O54": [10.63, 6.7, 1.56], "O55": [1.44, 3.68, 4.01], "O57": [10.76, 10.33, 6.52], "O58": [7.37, 2.67, 6.95], "O59": [9.4, 7.19, 6.89], "O60": [6.55, 5.11, 9.31], "O61": [3.37, 3.06, 9.88], "O62": [8.16, 6.22, 3.66], "O63": [7.72, 11.19, 0.51], "O64": [2.62, 11.74, 4.11], "O65": [3.36, 5.8, 4.43], "O66": [0.73, 5.19, 9.94], "O67": [2.02, 7.41, 2.9], "O68": [10.43, 0.88, 1.14], "O69": [6.96, 8.09, 0.46], "O70": [0.53, 10.4, 9.5], "O71": [11.12, 6.28, 4.51], "O72": [10.55, 3.95, 1.84], "O73": [10.14, 1.83, 6.83], "O74": [3.03, 0.21, 10.05], "O75": [0.67, 8.0, 8.31], "O76": [5.38, 10.85, 6.19], "O78": [7.76, 2.66, 1.45], "O80": [4.67, 10.33, 11.66], "O83": [0.49, 1.69, 9.43], "O84": [10.18, 4.52, 7.13], "O85": [5.46, 11.09, 3.17], "O86": [4.62, 2.47, 4.87], "O88": [8.08, -0.07, 6.27], "O89": [4.63, 4.54, 6.88], "O90": [4.66, 1.66, 7.79], "O91": [9.43, 6.58, 9.56], "O92": [7.83, 9.2, 2.86], "O93": [9.77, 9.06, 0.69], "O94": [1.88, 5.98, 6.76], "O95": [9.62, 3.72, 4.61], "O97": [4.82, 7.64, 6.29], "O98": [6.45, 7.93, 8.84], "O100": [7.26, 2.93, 4.04], "O101": [7.3, 5.59, 6.26], "O102": [8.99, 9.57, 8.74], "O103": [2.1, 2.92, 6.73], "O104": [2.0, 10.43, 1.26], "O106": [5.46, 5.21, 4.0]}}, {"charge": "−2", "unpaired_electrons": 0, "lowest_of_the_charges_tried_at_fermi_levels": "above 1.86 eV", "formation_energy_in_hse06_ev": 4.3, "formation_energy_in_r2scan_ev": 2.66, "correction_included_in_hse06_ev": 0.2, "bonds_of_the_added_O": "In at 2.13, In at 2.17, In at 2.18 Å", "O_atoms_that_moved_over_1.2_angstrom_and_may_have_moved_the_defect": 6, "other_minima": [{"uncorrected_energy_over_this_in_hse06_ev": 0.11, "unpaired_electrons": 0}, {"uncorrected_energy_over_this_in_hse06_ev": 0.26, "unpaired_electrons": 0}], "unpaired_electrons_tried_in_either_method": [0], "starts": {"HSE06": 3, "r²SCAN": 20}, "largest_force_ev_per_angstrom": 0.013, "relaxed_positions_of_atoms_that_moved_over_0.15_angstrom": {"In2": [5.23, 3.44, 8.65], "In5": [0.4, 2.31, 2.62], "In6": [7.98, 4.38, 3.08], "In7": [8.69, 1.63, -0.04], "In8": [5.33, 9.18, 7.54], "In9": [0.83, 8.65, 1.91], "In10": [1.99, 7.2, 5.03], "In11": [10.13, 5.22, 0.06], "In12": [3.47, 0.23, 2.31], "In13": [4.13, 6.23, 2.53], "In14": [6.88, 10.35, 4.6], "In16": [10.43, 0.25, 8.21], "In17": [9.05, 9.21, 6.66], "In18": [0.79, 5.47, 2.86], "In19": [6.14, 3.76, 5.6], "In20": [9.4, 5.78, 5.42], "In21": [1.07, 0.48, 11.04], "In22": [3.83, 0.73, 5.88], "In23": [7.84, 6.44, 8.2], "In24": [7.53, 9.54, 10.19], "In25": [9.23, 10.63, 1.98], "In26": [3.58, 3.37, 0.82], "In27": [9.0, 3.07, 8.17], "In28": [1.73, 9.61, 7.62], "In29": [0.21, 3.19, 5.78], "In30": [5.8, 9.19, 1.91], "In31": [3.8, 6.32, 7.49], "In32": [2.46, 1.75, 8.52], "In33": [6.38, 6.9, 4.87], "In34": [6.53, 1.37, 2.64], "In35": [3.09, 3.95, 5.36], "In36": [5.05, 0.6, 10.49], "In37": [8.6, 7.47, 1.87], "In38": [6.73, 0.72, 7.68], "In39": [2.38, 6.33, -0.21], "In41": [0.25, 6.03, 8.11], "In42": [3.03, 9.4, 10.65], "O44": [7.25, 8.68, 5.78], "O45": [6.1, 10.68, 9.03], "O46": [2.18, 0.16, 7.07], "O48": [1.33, 8.09, 10.98], "O49": [3.81, 5.98, 9.46], "O50": [8.19, 0.3, 3.48], "O51": [5.17, 4.95, 0.9], "O52": [10.84, 9.83, 3.13], "O53": [3.5, 8.95, 8.62], "O54": [10.63, 6.83, 1.56], "O55": [1.37, 3.68, 4.05], "O57": [10.74, 10.36, 6.47], "O58": [7.08, 2.81, 7.32], "O59": [9.44, 7.19, 6.94], "O61": [3.51, 3.07, 9.83], "O62": [8.3, 6.47, 3.76], "O63": [7.61, 11.31, 0.53], "O64": [2.63, 11.65, 4.1], "O65": [3.42, 5.74, 4.45], "O66": [0.74, 5.22, 9.99], "O67": [2.08, 7.34, 2.89], "O68": [10.38, 0.91, 1.09], "O69": [6.91, 8.08, 0.47], "O70": [0.54, 10.4, 9.47], "O71": [11.21, 6.27, 4.57], "O73": [10.02, 1.86, 6.78], "O74": [3.04, 0.23, 10.08], "O75": [0.7, 7.98, 8.3], "O76": [5.39, 10.79, 6.18], "O78": [7.73, 2.76, 1.59], "O80": [4.64, 10.32, 11.69], "O83": [0.53, 1.7, 9.39], "O84": [10.19, 4.52, 7.15], "O85": [5.44, 11.02, 3.18], "O86": [4.49, 2.47, 4.94], "O88": [8.06, -0.07, 6.22], "O89": [4.63, 4.48, 6.93], "O90": [4.66, 1.52, 7.84], "O91": [9.43, 6.57, 9.61], "O92": [7.76, 9.2, 2.81], "O93": [9.51, 9.12, 0.49], "O94": [1.93, 5.93, 6.78], "O95": [9.49, 3.78, 4.53], "O97": [4.84, 7.57, 6.31], "O98": [6.48, 7.92, 8.85], "O99": [6.3, 2.25, 10.14], "O100": [7.18, 2.53, 4.28], "O101": [7.35, 5.54, 6.33], "O102": [8.99, 9.6, 8.71], "O104": [1.98, 10.43, 1.25], "O105": [1.95, 9.14, 5.58], "O106": [6.05, 5.0, 3.87]}}]}